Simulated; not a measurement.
{"formula": "Sr3NbN3", "space_group": "P6_3/m", "property": "effective masses", "method": {"name": "r²SCAN without spin–orbit coupling or phonons, as the bare bands' conductivity masses, averaged over each edge's carriers at 300 K", "program": "The DFT code and BoltzTraP2 26.3.1", "known_error": "In our tests against HSE06 with spin–orbit coupling, r²SCAN's mean masses were 8% off for the electrons of 12 semiconductors and 13% off for the holes of nine, which were mostly too light."}, "notes": ["A carrier's mass is the harmonic mean over directions.", "The distance to the next band is the least at one k-point, among the states within 0.1 eV of the edge.", "Coordinates of k are in the reciprocal axes of the conventional cell."], "caution": "Some of these results are doubtful; see the notes after them.", "values": {"electron_mass_mₑ": 2.9, "electron_masses_by_direction_mₑ": {"in the ab plane": 5.3, "along c": 1.5}, "electron_density_of_states_mass_mₑ": 6.5, "effective_density_of_conduction_states_at_300_K_per_cm3": 4.2e+20, "conduction_bottom_at": "K", "distance_to_the_next_conduction_band_eV": 0.0, "hole_mass_mₑ": 1.3, "hole_masses_by_direction_mₑ": {"in the ab plane": 38, "along c": 0.45}, "hole_density_of_states_mass_mₑ": 8.8, "effective_density_of_valence_states_at_300_K_per_cm3": 6.6e+20, "valence_top_at": "H", "distance_to_the_next_valence_band_eV": 0.0}, "structure": {"cell": {"a": 7.908, "c": 5.47}, "sites": [["Sr", "6h", 0.3568, 0.1133, 0.25], ["Nb", "2c", "1/3", "2/3", 0.25], ["N", "6h", 0.1317, 0.7386, 0.25]], "relaxed_in": "r²SCAN", "starting_structure": "a calculated one from the Alexandria database"}, "ground_state": {"method": "r²SCAN", "program": "dft", "energy_above_hull_meV_per_atom": 80, "magnetic_order": "none"}, "notes_on_the_results": {"notes": ["Two bands meet at the valence top, to within 5 meV.", "HSE06 puts the conduction bottom near k = (0, 0, 0.46), so the electrons' masses may differ from these.", "The interpolation failed our checks on a uniform k-mesh of 216 points, so these masses are from one of 704, with any finer points near the band edges.", "The remaining notes are on the crystal's structure and ground state.", "At its size, the gap in r²SCAN is typically 20 to 40% too narrow, by our tests, and can be under half the real one."]}, "run_times": {"this_property": ["r²SCAN single point with band energies, 2 runs (14 atoms, 45 k-points): 8 s (bands at 1 k-point) and 12 s (bands at 30 k-points) on 4 vCPUs (AMD EPYC).", "r²SCAN single point with band energies, 11 runs (14 atoms, 45 k-points): from 9 s (bands at 72 k-points) to 25 s (bands at 730 k-points) on 16 vCPUs (AMD EPYC), summing to 3.0 min.", "BoltzTraP2, band interpolation and Boltzmann transport (14 atoms, 4 bands, 670 irreducible k-points): 25 s on 4 vCPUs (AMD EPYC).", "BoltzTraP2, band interpolation and Boltzmann transport (14 atoms, 4 bands, 1,981 irreducible k-points): 2.6 min on 32 vCPUs (AMD EPYC).", "Together these used 2.2 vCPU-hours."]}}